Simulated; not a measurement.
{"formula": "C12H10N6", "space_group": "P-1", "property": "orbital make-up of the electronic states", "method": {"name": "r²SCAN+rVV10, with Löwdin's projections of the states", "program": "our DFT code", "known_error": "In our tests on 61 crystals, our DFT code and VASP agreed within 0.05 eV on a centre and 1 point on a share nine times in ten, but another choice of orbitals often changes a share by 10 to 60% of itself, and typically moves a centre by 0.1 eV, or by 0.3 for an early metal's d and 0.7 for a metal's p."}, "notes": ["Our DFT code projects the states on free atoms' orbitals, made orthogonal by Löwdin's method, and our own script averages over energy, so counts and shares are approximate.", "A shell's centre is the mean energy of the middle 80% of its filled states, over all its element's atoms, and its marks are the means around their 10% and 90% points. Its count includes its share of the bonds, so a formally empty shell has one too.", "Energies are from the valence-band top, and states are counted down to −12 eV. A shell may have gaps between its marks, so its centre is a mean and needn't be a level. Weight in a distant band can pull a mark far out, and the centre too.", "The shares of the highest filled and the lowest empty state are means over any states that are degenerate with them. Those within 0.3 eV can differ, since a flatter band nearby can outweigh that state.", "The rest of the states lies in shells that aren't named, such as most elements' outer s, or in no orbital, as between the atoms."], "caution": "Some of these results are doubtful; see the notes after them.", "structure": {"cell": {"a": 8.055, "b": 8.182, "c": 8.782, "alpha": 102.57, "beta": 112.11, "gamma": 89.22}, "sites": [["C", "2i", 0.0095, 0.1183, 0.1814], ["C", "2i", 0.0394, 0.1317, 0.7372], ["C", "2i", 0.1022, 0.0207, 0.8412], ["C", "2i", 0.1351, 0.9005, 0.3854], ["C", "2i", 0.1807, 0.1393, 0.3057], ["C", "2i", 0.2115, 0.7891, 0.5008], ["C", "2i", 0.2382, 0.4786, 0.0656], ["C", "2i", 0.3313, 0.6823, 0.7779], ["C", "2i", 0.3409, 0.6471, 0.938], ["C", "2i", 0.3483, 0.567, 0.2257], ["C", "2i", 0.4542, 0.7454, 0.0936], ["C", "2i", 0.4581, 0.7036, 0.2394], ["H", "2i", 0.0355, 0.792, 0.8972], ["H", "2i", 0.12, 0.2427, 0.7502], ["H", "2i", 0.1324, 0.4957, 0.6403], ["H", "2i", 0.1496, 0.3716, 0.049], ["H", "2i", 0.2359, 0.0417, 0.9397], ["H", "2i", 0.2728, 0.2451, 0.3267], ["H", "2i", 0.349, 0.5302, 0.3373], ["H", "2i", 0.4468, 0.931, 0.6098], ["H", "2i", 0.4541, 0.2237, 0.6377], ["H", "2i", 0.4646, 0.148, 0.9021], ["N", "2i", 0.1159, 0.6671, 0.5049], ["N", "2i", 0.2162, 0.5788, 0.627], ["N", "2i", 0.2335, 0.5164, 0.9239], ["N", "2i", 0.2443, 0.0323, 0.4056], ["N", "2i", 0.3918, 0.8202, 0.6099], ["N", "2i", 0.4226, 0.8094, 0.7769]], "relaxed_in": "r²SCAN+rVV10", "starting_structure": "a measured one from the Crystallography Open Database"}, "values": {"filled_shells": {"C 2p": {"electrons_per_atom": 2.7, "centre_eV": -5.85, "lower_mark_eV": -10.5, "upper_mark_eV": -2.1}, "H 1s": {"electrons_per_atom": 0.7, "centre_eV": -6.93, "lower_mark_eV": -10.8, "upper_mark_eV": -4.1}, "N 2p": {"electrons_per_atom": 3.5, "centre_eV": -4.95, "lower_mark_eV": -9.9, "upper_mark_eV": -1.2}}, "shares_within_0.3_eV_of_the_valence_band_top_percent": {"N 2p": 78, "C 2p": 14, "H 1s": 1, "the rest": 7}, "shares_within_0.3_eV_of_the_conduction_band_bottom_percent": {"C 2p": 60, "N 2p": 36, "H 1s": 1, "the rest": 4}, "shares_of_the_highest_filled_state_percent": {"N 2p": 78, "C 2p": 15, "the rest": 7}, "shares_of_the_lowest_empty_state_percent": {"C 2p": 61, "N 2p": 34, "H 1s": 1, "the rest": 4}}, "ground_state": {"method": "r²SCAN+rVV10", "program": "our DFT code", "energy_above_hull_meV_per_atom": 268, "magnetic_order": "none"}, "notes_on_the_results": {"notes": ["What a shell has below the lowest energy that is counted, as in the 2s bands of N, O and F, is left out, so its count can be short. That limit may run through a band here, so the marks and centres of C 2p and H 1s may depend on it.", "The remaining notes are on the crystal's structure and ground state.", "In our tests on crystals of molecules, so narrow a gap in r²SCAN+rVV10 was typically 25 to 40% narrower than HSE06's, which may itself be too narrow."]}, "run_times": {"this_property": ["Our DFT code, r²SCAN+rVV10 single point with density of states (56 atoms, 4×4×4 k-mesh, 392-point k-mesh for the density of states): 4.3 min on 16 vCPUs (Intel Xeon)."]}}